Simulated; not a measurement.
{"formula": "TiV2PdN", "space_group": "P4/mmm", "property": "magnetic ground state among collinear orders", "method": {"name": "r²SCAN", "program": "dft", "known_error": "On metals of V to Ni other than oxides and halides in our tests, it told rightly whether a magnet has a net moment or is an antiferromagnet in 82 of 96, made strong magnets' net moments 14% too large on average, and gave moments to 13 of 22 that have no magnetic order. Its competing phases and elements may have used any of our builds. Put on one zero, their energies agreed within 0.13 meV per atom in nine of ten, but about one magnetic run in fifty ended in another state."}, "notes": ["The moments are spins alone, and a site's is that within a sphere whose radius is about 0.4 of its atom's shortest bond.", "Plain r²SCAN's moments in the antiferromagnetic metals that we tested were about right where the measured ones are large, but 1 to 2 μB too high where those are about 2 μB or less. Plain r²SCAN also gives moments, small or large, to many metals that have no magnetic order."], "caution": "Some of these results are doubtful; see the notes after them.", "values": {"magnetic_order": "antiferromagnetic", "kind_of_order_is_decided_in_this_method": true, "net_moment_μB_per_formula_unit": 0.0, "site_moments_μB": {"V": [1.11, -1.11], "Pd": [0.13, -0.13, 0.0]}, "list_of_orders": [{"order": "the ground state's order (spins opposed in half of the V–V pairs at 2.78 Å, none of the other V–V pairs at 3.93 Å, all of the bridged V–V pairs at 3.93 Å and none of the V–V pairs at 4.12 Å)", "energy_meV_per_magnetic_atom": -78}, {"order": "spins opposed in half of the V–V pairs at 2.78 Å, all of the other V–V pairs at 3.93 Å, all of the bridged V–V pairs at 3.93 Å and none of the V–V pairs at 4.12 Å", "energy_meV_per_magnetic_atom": -42}, {"order": "spins opposed in half of the V–V pairs at 2.78 Å, all of the other V–V pairs at 3.93 Å, all of the bridged V–V pairs at 3.93 Å and all of the V–V pairs at 4.12 Å", "energy_meV_per_magnetic_atom": -32}, {"order": "parallel spins (0.9 μB on V)", "energy_meV_per_magnetic_atom": 0}]}, "structure": {"cell": {"a": 3.936, "c": 4.138}, "sites": [["Ti", "1a", 0, 0, 0], ["V", "2e", 0, 0.5, 0.5], ["Pd", "1c", 0.5, 0.5, 0], ["N", "1b", 0, 0, 0.5]], "relaxed_in": "r²SCAN", "starting_structure": "a calculated one from the Alexandria database"}, "ground_state": {"method": "r²SCAN", "program": "dft", "energy_above_hull_meV_per_atom": 37}, "notes_on_the_results": {"notes": ["By their coarse meshes of k-points, the list's energies can be several meV off.", "Spins are opposed in half of the V–V pairs at 2.78 Å and in half at 3.94 Å. The pairs that N bridges at over 140° are V–N–V at 3.94 Å (180°), all opposed.", "This is the lowest state found from nine collinear starts. The list's distances and energies, per V, are from rougher runs with fewer k-points, on the structure relaxed from parallel spins. With the two compared states relaxed and with the full k-points, this state lies 79 meV per V below parallel spins. The list leaves out further states, from −4.1 up.", "In its magnetic order, a distortion shifts atoms by up to 0.02 Å, which is averaged out in the structure that is given."]}}